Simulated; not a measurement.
{"formula": "Au(O2)F4", "space_group": "P-1", "property": "relaxed structure and formation energy", "method": {"name": "r²SCAN+rVV10", "program": "our DFT code", "known_error": "On crystals of molecules or chains in our tests, it missed measured formation enthalpies by 0.07 eV per atom and volumes by 3% on average; but in 131 F-rich crystals, r²SCAN+rVV10, mostly without a U, made every volume smaller than the measured one, by 6% on average. Its competing phases and elements may have used any of our builds. Put on one zero, their energies agreed within 0.13 meV per atom in nine of ten, but about one magnetic run in fifty ended in another state."}, "notes": ["DFT took every step of the relaxation. No distortion of lower symmetry was looked for, except any that an order of spins or orbitals brings, so the crystal may be unstable against one.", "The values with spin–orbit coupling rest on a further run, with no atom moved and the spins started along c. All the others leave it out. In our tests on six compounds, our DFT code and VASP differed by 0.01 eV per atom on average in the coupling's effect on the formation energy.", "The hull is built from a list of measured and predicted phases of these elements, in the same method. Most of those were relaxed by a learned potential and then loosely by DFT, which in a few left the potential's cell as it was.", "In our tests the cohesive energies of 22 transition metals missed by 0.4 eV per atom on average, and a compound carries its elements' errors in proportion.", "The cohesive energy is relative to free atoms, and not to free molecules.", "A label such as F1 counts that element's sites, in the structure's order.", "The formation energy is relative to fcc Au, O₂ molecules and F₂ molecules.", "Our list of phases has no other structure of this formula, so none was compared.", "Its two gaps alone don't show whether spin–orbit coupling has inverted the bands.", "Where the moments lie on non-metals, the gap in r²SCAN+rVV10 can be far narrower than a hybrid functional's.", "With spin–orbit coupling a gap in r²SCAN+rVV10 is usually too narrow, unless the bands are inverted, so it needn't be nearer the real one than the gap without.", "r²SCAN+rVV10 can choose the wrong magnetic order, or give one to a crystal that really has none."], "caution": "Some of these results are doubtful; see the notes after them.", "structure": {"cell": {"a": 4.012, "b": 4.083, "c": 6.259, "alpha": 78.33, "beta": 83.76, "gamma": 87.34}, "sites": [["Au", "1a", 0, 0, 0], ["O", "2i", 0.38, 0.4298, 0.4987], ["F", "2i", 0.1238, 0.5818, 0.1789], ["F", "2i", 0.3712, 0.9638, 0.7839]], "relaxed_in": "r²SCAN+rVV10", "before_relaxation": {"source": "a calculated one from the Alexandria database", "space_group": "P-1", "cell": {"a": 4, "b": 4.552, "c": 6.496, "alpha": 73.78, "beta": 83.68, "gamma": 87.39}, "sites": [["Au", "1a", 0, 0, 0], ["O", "2i", 0.3926, 0.4205, 0.4913], ["F", "2i", 0.1113, 0.593, 0.1784], ["F", "2i", 0.3644, 0.9733, 0.7784]]}}, "values": {"formation_energy_eV_per_atom": -0.785, "energy_above_hull_meV_per_atom": 10, "cohesive_energy_eV_per_atom": 2.65, "band_gap_eV": 0.3, "gap_is_direct": false, "least_direct_gap_eV": 0.37, "density_g_per_cm3": 5.07, "volume_Å3_per_atom": 14.26, "magnetic_order": "ferromagnetic", "kind_of_order_is_decided_in_this_method": false, "net_moment_μB_per_formula_unit": 1.0, "formation_energy_with_spin_orbit_eV_per_atom": -0.803, "band_gap_with_spin_orbit_eV": 0.15, "dimensions_of_bonding": 0, "is_polar": false, "nearest_neighbours_Å": {"O–O": 1.15, "Au–F": 1.92}, "neighbours": {"Au": "4 F at 1.92 Å [AuF₄ square]", "O": "1 O at 1.15 Å", "F1": "1 Au at 1.92 Å", "F2": "1 Au at 1.92 Å"}, "lowest_mixture_of_other_formulas": [{"formula": "(O2)AuF6", "space_group": "P-1", "share_of_atoms": 0.429, "formation_energy_eV_per_atom": -0.798, "structure_is_from": "the Materials Project"}, {"formula": "AuF3", "space_group": "P6_122", "share_of_atoms": 0.381, "formation_energy_eV_per_atom": -1.153, "structure_is_from": "the Materials Project"}, {"formula": "O2", "space_group": "C2/m", "share_of_atoms": 0.191, "formation_energy_eV_per_atom": -0.068, "structure_is_from": "the Materials Project"}], "energy_above_that_mixture_meV_per_atom": 10, "lower_form_from_a_second_start": {"space_group": "P-1", "cell": {"a": 3.928, "b": 3.972, "c": 6.166, "alpha": 82.04, "beta": 87.31, "gamma": 96.49}, "sites": [["Au", "1a", 0, 0, 0], ["O", "2i", 0.372, 0.4367, 0.4752], ["F", "2i", 0.2893, 0.6688, 0.1167], ["F", "2i", 0.1602, 0.9526, 0.7079]]}}, "notes_on_the_results": {"notes": ["A second start reached a lower form with another magnetic state, so the kind of order isn't decided.", "The lowest orders that were compared lie within 1 meV per magnetic atom of each other, so in this method the crystal would order only below about 10 K, if at all, unless other pairs of spins couple more strongly.", "The strongest bonds, judged by their lengths, form separate AuF₄ and O₂ groups, and the shortest contact between those is O–F at 2.31 Å.", "Started from a learned potential's guess instead, DFT relaxes the crystal into another form, with space group P-1 and 13.50 Å³ per atom, which is 6 meV per atom lower, and which the energy above the hull doesn't count. That form is antiferromagnetic, with moments of up to 0.32 μB within atomic spheres.", "Neighbours in that form: Au has 4 F at 1.92 Å [AuF₄ square]. O has 1 O at 1.15 Å. F1 has 1 Au at 1.92 Å. F2 has 1 Au at 1.92 Å. The shortest Au–Au distance is 3.93 Å.", "In that form the strongest bonds, judged by their lengths, form separate AuF₄ and O₂ groups, and the shortest contact between those is O–F at 2.28 Å.", "The other values and the later notes are of the crystal, and not of that form.", "The magnetic order is undecided, since the lowest states are too close to rank with confidence.", "The gap depends on the order: in r²SCAN+rVV10 and on the same k-points, another state, with opposed spins and no net moment, has a gap that is 0.09 eV wider.", "The band gap is indirect, from Γ to the zone-boundary point k = (0, 0.5, 0). Both edges of the gap belong to the majority spin. The least direct gap within one spin lies at the zone-boundary point k = (0, 0.5, 0). Here k is in the reciprocal axes of the conventional cell."]}, "run_times": {"relaxation_and_ground_state": ["The learned potential PET-MAD, first guess at the structure, which DFT may not use (7 atoms): 31 s on 4 vCPUs (Intel Xeon).", "Our DFT code, r²SCAN+rVV10 single point, 11 runs (7 atoms): from 8 s (140 k-points, light settings) to 21 s (144 k-points, spin-polarised, light settings) on 4 vCPUs (Intel Xeon), summing to 2.7 min.", "Our DFT code, r²SCAN+rVV10 single point, 23 runs (spin-polarised): from 5 s (14 atoms, 60 k-points, light settings) to 22 s (7 atoms, 480 k-points) on 16 vCPUs, summing to 4.4 min.", "Our DFT code, r²SCAN+rVV10 relaxation, 13 runs (spin-polarised): from 9 s (7 atoms, 90 k-points, 2 steps) to 65 s (14 atoms, 210 k-points, 8 steps) on 16 vCPUs, summing to 5.2 min.", "Our DFT code, r²SCAN+rVV10 single point with band energies, 2 runs (7 atoms, 400 k-points, spin-polarised): 13 s (bands at 74 k-points) and 18 s (bands at 649 k-points) on 16 vCPUs (Intel Xeon).", "Our DFT code, r²SCAN+rVV10 single point with band energies (7 atoms, 120 k-points, bands at 16 k-points, spin-polarised): 19 s on 4 vCPUs (Intel Xeon).", "Our DFT code, r²SCAN+rVV10+SOC single point with band energies, 2 runs (7 atoms, 120 k-points): 19 s (bands at 16 k-points) and 21 s (with a search for the band edges over many further k-points) on 16 vCPUs (Intel Xeon).", "Together these used 3.1 vCPU-hours."]}}